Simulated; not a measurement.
{"formula": "Pr3(BO3)2Cl3", "space_group": "P6_3/m", "property": "band gap", "method": {"name": "HSE06, without phonons or spin–orbit coupling", "program": "our DFT code"}, "notes": ["HSE06's band edges were sought on its k-mesh, at points where the ground state's bands lie at or near their edges, and where its own levels pointed to a narrower gap. So a place that symmetry doesn't fix is usually taken from those bands, and is only rough.", "Real 4f levels can lie within the gap, and absorb light below it.", "Coordinates of k are in the reciprocal axes of the conventional cell.", "The remaining notes are on the crystal's structure and ground state.", "Pr is calculated as trivalent, with its 4f electrons held in the core, so their moment and levels are left out. Its PAW file is pslibrary's, regenerated with an added f projector that was set by agreement with VASP.", "Pr's filled 4f level can really lie above the anions' bands, and narrow the gap greatly. Pr₂O₃'s measured optical gap is 3.9 eV (quoted by Boust et al., arXiv:2110.00400), while in our test HSE06 gave 5.3 with Pr's 4f shell frozen."], "structure": {"cell": {"a": 9.213, "c": 5.801}, "sites": [["Pr", "6h", 0.0507, 0.3866, 0.25], ["B", "4f", "1/3", "2/3", 0.5142], ["O", "12i", 0.1712, 0.6345, 0.0017], ["Cl", "6h", 0.2401, 0.2035, 0.25]], "relaxed_in": "r²SCAN", "starting_structure": "a guess, made by putting other elements into another crystal's structure, and relaxing or resizing it with learned potentials"}, "values": {"band_gap_eV": 6.34, "gap_type": "indirect, but nearly direct", "valence_top_at": "Γ", "conduction_bottom_at": "near k = (0.25, 0, 0)", "least_direct_gap_eV": 6.36, "least_direct_gap_at": "Γ"}, "ground_state": {"method": "r²SCAN", "program": "our DFT code", "energy_above_hull_meV_per_atom": 3, "band_gap_eV": 5.32, "magnetic_order_without_4f_moments": "none"}, "notes_on_the_results": {"notes": ["At their nearest, the two edges' k-points lie 0.20 Å⁻¹ apart."], "on_the_method": {"known_error": "In our tests on 19 crystals other than halides to which it gave over 6 eV, HSE06 missed the measured gap, mostly an edge of absorption, by 0.65 eV on average, and was usually too narrow."}}, "run_times": {"this_property": ["Our DFT code, HSE06 single point with band energies (28 atoms, 16 k-points, bands at 3 k-points): 2.8 min on 16 vCPUs (Intel Xeon)."]}}